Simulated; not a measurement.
{"formula": "LaB2C2", "space_group": "P4/mbm", "property": "dilute substitutional solute", "of": {"solute": "Al"}, "method": {"name": "r²SCAN supercell, relaxed in a fixed cell and corrected for its strain", "program": "dft", "known_error": "In pure non-magnetic metals, plain r²SCAN missed 22 measured heats of solution by 0.13 eV on average and up to 0.5, 32 changes of volume by 0.6 Å³ and up to 3.8, with transition metals' the worst, and 18 bindings with a vacancy by 0.07 eV and up to 0.2, and all three heats at saturation were 0.3 to 0.7 eV too high; no compound was checked."}, "notes": ["One atom of Al took the place of one of B or La or C in a supercell of 80 atoms that repeats every 10.8 Å, and the atoms were relaxed in the fixed cell. Each of three unlike sites was calculated."], "structure": {"cell": {"a": 5.39, "c": 4}, "sites": [["La", "2a", 0, 0, 0], ["B", "4h", 0.1379, 0.6379, 0.5], ["C", "4h", 0.339, 0.839, 0.5]], "relaxed_in": "r²SCAN", "starting_structure": "a measured one from the Crystallography Open Database"}, "values": {"replaces": "B", "heat_of_solution_from_its_element_eV": 1.93, "chemical_potential_of_the_replaced_atom_for_that_heat_from_its_element_eV": -0.83, "heat_of_solution_at_saturation_eV": 2.33, "change_of_volume_Å3_per_solute_atom": 13.5, "strongest_binding_with_a_neighbouring_vacancy_that_is_not_rare_beside_it_at_that_chemical_potential_eV": 1.8, "that_vacancy_is_of": "C"}, "ground_state": {"method": "r²SCAN", "program": "dft", "energy_above_hull_meV_per_atom": 0, "magnetic_order": "none"}, "notes_on_the_results": {"notes": ["Its heat of solution on B is 1.93 eV, counted from fcc Al (space group Fm-3m). That is for the growth of the host that favours the solute most, with a chemical potential, counted from the element at 0 K, of −0.83 eV for B, in equilibrium with solid LaC₂ from the Materials Project. The heat would be 3.10 eV on La and 4.64 eV on C, in the growth that favours each. So those differences needn't be site preferences. The Al prefers the site of B to that of La by 2.53 eV where the host is grown poorest in B, the site of B to that of La by 0.79 eV where it is poorest in La, and the site of B to that of La by 2.47 eV where it is poorest in C. At saturation the heat on B is 2.33 eV, with chemical potentials, counted from the elements at 0 K, of −0.33 eV for Al and −0.76 eV for B, in equilibrium with solid LaAl₂C₂ from our own calculations. That heat depends on how stable solid LaAl₂C₂ really is, for which only a predicted structure was used. The higher the heat at saturation, the less dissolves.", "With the Al on B, relaxing moves the nearest atoms: 3 C by 0.22 Å outwards on average. The Al ends 0.36 Å off the site, and as nearest neighbours has 3 C at 1.85 Å and 1 B at 2.14 Å. By the cell's stress and the host's bulk modulus, each atom of Al would swell the crystal by 13.5 Å³, or 116% of a mean atom's volume. For the fixed cell's strain, 0.07 eV has been taken off its energy there. For a large misfit, larger cells changed the heats by up to 0.2 eV in our three tests, and may change them by more. This state has no moments, and no run started with one on the solute.", "On La the Al would change the volume by −2.5 Å³, ends 0.51 Å off the site, and has 4 C at 2.54 Å and 4 B at 2.59 Å. On C it would change the volume by +9.6 Å³, ends 0.68 Å off the site, and has 3 B at 2.08 to 2.19 Å and 2 C at 2.26 Å.", "Its binding energy with a vacancy of C at 1.62 Å is 1.80 eV, so they attract. There the Al, which is on B, moves 0.68 Å towards the empty site, which is 42% of the way. With other neighbours it is 1.33 eV for C at 1.53 Å, 0.95 eV for B at 2.10 Å and 0.74 eV for La at 2.89 Å. Each is counted from the solute and the vacancy in cells of their own, with every cell corrected for its strain. With the vacancy of C at 1.62 Å, the Al has gone 42% of the way to that site, and the pair might part more easily by leaving it there. A lone vacancy takes 2.29 eV on B, 2.65 eV on C and 3.09 eV on La, in the growth for which the heat of solution is given. The vacancies' order may differ at other chemical potentials. No other form of a vacancy was sought, such as one in which another element's atom has moved in or two neighbours have bonded, and that can be much cheaper. A vacancy of C is rare on its own, as it takes over 0.3 eV more than the cheapest. But at its best place beside the Al it's cheaper than any lone vacancy, and no other there is over 0.3 eV cheaper still, so its binding counts. Any other kind that takes over 0.3 eV more than the cheapest is rare, and its binding doesn't count.", "No site between the atoms was calculated. Each cell was relaxed again after the Al, or a lone vacancy's neighbour, had been pushed 0.3 Å off its place, so that no symmetry could hold it. That lowered the cell's energy by 0.08 eV for the lone Al on B, 0.05 eV for the lone Al on La, 0.37 eV for the lone Al on C, 0.03 eV for the pair with a vacancy of B at 2.10 Å and 0.44 eV for the lone vacancy of C, and the results above are for those forms. A lower form may still have been missed. Zero-point motion and the entropy of vibrations are left out."]}, "run_times": {"this_property": ["Choice of a supercell: 3 s on 16 vCPUs (AMD EPYC).", "r²SCAN single point, 3 runs (10 atoms, 1,600 k-points): 20 to 29 s each on 4 vCPUs, summing to 72 s.", "r²SCAN single point, 8 runs (200 k-points): from 47 s (80 atoms) to 2.7 min (79 atoms) on 16 vCPUs (AMD EPYC), summing to 16 min.", "r²SCAN relaxation in a fixed cell, 16 runs (16 k-points): from 14 s (80 atoms, 4 steps) to 44 s (79 atoms, 9 steps) on 16 vCPUs (AMD EPYC), summing to 8.1 min.", "r²SCAN relaxation in a fixed cell, 17 runs (16 k-points): from 32 s (80 atoms, 5 steps) to 7.7 min (80 atoms, 16 steps) on 16 vCPUs (Intel Xeon), summing to 40 min.", "r²SCAN relaxation in a fixed cell, 2 runs (16 k-points): 53 s (80 atoms, 4 steps) and 68 s (79 atoms, 5 steps) on 4 vCPUs (Intel Xeon).", "r²SCAN single point, 7 runs (200 k-points): from 49 s to 13 min (both of those: 79 atoms) on 16 vCPUs (Intel Xeon), summing to 56 min.", "Together these used 32 vCPU-hours.", "Its runs, timed or not, include those on the perfect crystal, but not any shared ones behind its elements' energies and its competing phases."]}}